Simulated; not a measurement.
{"formula": "MoNi2Pd", "space_group": "Pmmm", "property": "electric field gradients and quadrupole couplings", "method": {"name": "r²SCAN", "program": "our DFT code", "known_error": "In our tests on 74 crystals, 83 quadrupole couplings of various elements lay typically 10% from the measured ones, and within 25% four times in five, though small ones can be far off."}, "notes": ["The gradients are for atoms at rest. Vzz is the tensor's principal value of largest size. A coupling is the size of eQVzz/h, for the isotope's tabulated quadrupole moment Q (Stone, IAEA, INDC(NDS)-0833, 2021).", "The gradient at Pd is what is left of large parts that cancel. In our repeats of gradients over 0.3 × 10²¹ V/m² that passed our other checks, our DFT code's and VASP's sizes differed by over a quarter at 3 of 36 sites of Pd and 12 of 55 of Pt.", "The gradient at Ni is less sure than the known error says. In our repeats of gradients over 0.3 × 10²¹ V/m² that passed our other checks, our DFT code's and VASP's sizes differed by over a quarter at 17 of 48 sites of Ni and 12 of 44 of Ir, against 4% of all others."], "caution": "Some of these results are doubtful; see the notes after them.", "values": {"sites": {"Mo": {"Vzz_1e21_V_per_m2": 4.25, "asymmetry": 0.12, "Vzz_axis": "along c (towards a neighbouring Pd)", "isotope": "95Mo", "quadrupole_coupling_size_MHz": 2.26, "highest_NQR_line_MHz": 0.676}, "Ni": {"Vzz_1e21_V_per_m2": -3.73, "asymmetry": 0.0, "isotope": "61Ni", "quadrupole_coupling_size_MHz": 14.6, "highest_NQR_line_MHz": 7.31}, "Pd": {"Vzz_1e21_V_per_m2": 8.04, "asymmetry": 0.32, "isotope": "105Pd", "quadrupole_coupling_size_MHz": 128, "highest_NQR_line_MHz": 37.7}}}, "structure": {"cell": {"a": 2.669, "b": 3.61, "c": 5.307}, "sites": [["Mo", "1a", 0, 0, 0], ["Ni", "2t", 0.5, 0.5, 0.2404], ["Pd", "1c", 0, 0, 0.5]], "relaxed_in": "r²SCAN", "starting_structure": "a calculated one from the Alexandria database"}, "ground_state": {"method": "r²SCAN", "program": "our DFT code", "energy_above_hull_meV_per_atom": 89, "magnetic_order": "none"}, "notes_on_the_results": {"notes": ["By Löwdin's projections, Mo's d orbitals hold 5.35 electrons, and dxy + dx²−y² − (dxz + dyz)/2 − dz² is +0.13, with z along the axis of Vzz. These counts move charge from anions to cations, so they compare only between sites with like neighbours, and to about 0.03 electron. A positive imbalance makes Vzz more positive, but uneven p orbitals, which aren't counted, often outweigh it.", "At Ni and Pd, a coarser mesh of k-points may change the gradient by up to a quarter, or by 0.04 × 10²¹ V/m² where it is small."]}, "run_times": {"this_property": ["Our DFT code, r²SCAN single point with electric field gradients, 2 runs (4 atoms): 11 s (7,392 k-points) and 37 s (19,140 k-points) on 16 vCPUs.", "Our DFT code, r²SCAN single point (4 atoms, 3,978 k-points): 91 s on 4 vCPUs (Intel Xeon).", "Together these used 19 vCPU-minutes."]}}